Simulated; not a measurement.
{"material": "4 layers of GaS, stacked as AbbA BccB CbbC BaaB", "series": ["4 layers of GaS: the stacking changes"], "method": "Plane-wave PAW DFT in VASP, with static nuclei and a dipole correction, for a free-standing stack. It's relaxed in r²SCAN+rVV10 at 480 eV and 12×12 k-points, and again in each of rev-vdW-DF2, optB86b-vdW and LDA, on that method's own lattice. The lattice is the lone layer's. HSE06-D3(BJ) gives single points on the r²SCAN+rVV10 structures, at 350 eV and 6×6 k-points. Levels are generalised Kohn–Sham ones, on the mesh and the lines of symmetry, or for HSE06 on its mesh and at the main method's edges and valleys. Spin–orbit coupling is left out unless it's named, and starts with spin were tried in r²SCAN+rVV10. Each layer's type of structure is assumed, and it may never have been made in that form. The stacking is chosen, and keeps its threefold symmetry. It needn't be the lowest. The FFT grids are set by hand, so that compared runs share them, and VASP warns wherever one is under its accurate size.", "definitions": "A stacking's letters are its planes' sites from the bottom, with capitals for the anions and a space between layers. Two layers are parallel if the sites run the same way from the first plane of each to its second. The binding energy is against the layers alone on the same lattice, per area of one interface, and a spacing is between the facing planes of atoms. The potential's step is the electrostatic potential in the vacuum above less that below, and so is positive where the dipole points up. An electron's vacuum level is that much higher below than above. The polarisation is the dipole per area, which is ε₀ times the step. The moved electrons are those that cross the middle of a gap as the layers are put together.", "known_errors": ["Against measurements, r²SCAN+rVV10's mean absolute error, as a share of their mean, is 16% for the steps of BN's and four dichalcogenides' parallel stacks of 2 to 6 layers (chiefly Wang et al., arXiv:2108.07659, and Cao et al., arXiv:2407.20303; 14 values, mostly too low; 18% in changes between like cases, with 13 of 16 the right way; mark met); 0.3% for hexagonal layers' lattice constants, against their bulk crystals' (11 values, mostly too high; 2.2% in changes between like cases, with 53 of 53 the right way; mark met); 1.6% for the distances between layers' middles, against their bulk crystals' (13 values, mostly too high; 3.4% in changes between like cases, with 67 of 67 the right way; mark met). The marks are our own, and were set beforehand.", "r²SCAN+rVV10's steps are 10% off measured ones in bilayers and 20% in thicker stacks, for BN and dichalcogenides. It puts MoS₂'s above those of WS₂, MoSe₂ and WSe₂, where the one study of all four puts it lowest.", "The LDA has no long-range dispersion. Its binding energies in an early sample of bilayers differ from r²SCAN+rVV10's by 34% (144 cases, mostly below, and 50% at worst).", "Band edges and gaps weren't checked against measurements. These methods' gaps, HSE06's included, are usually under a free layer's quasiparticle gap."], "layers": [{"layer": "GaS", "structure": "of GaSe's type", "r²SCAN+rVV10": {"own_lattice_constant_A": 3.576, "strain_percent": 0.0, "size_of_its_own_step_V": 0.0}}], "each_layer_against_the_one_below": ["parallel", "antiparallel", "parallel"], "lattice_constant_A": {"r²SCAN+rVV10": 3.576, "rev-vdW-DF2": 3.6, "optB86b-vdW": 3.592, "LDA": 3.532}, "binding_energy_meV_per_A2": {"r²SCAN+rVV10": 15.58, "LDA": 8.46}, "spacings_from_the_bottom_A": {"r²SCAN+rVV10": [3.184, 3.202, 3.185], "rev-vdW-DF2": [3.109, 3.133, 3.107], "optB86b-vdW": [3.135, 3.145, 3.133], "LDA": [3.015, 3.058, 3.015]}, "potential's_step_mV": {"r²SCAN+rVV10": -20.3, "rev-vdW-DF2": -34.0, "optB86b-vdW": -30.4, "LDA": -46.1, "HSE06-D3(BJ)": -13.7}, "methods_agree_on_its_sign": "yes", "polarisation_pC_per_m": {"r²SCAN+rVV10": -0.18, "rev-vdW-DF2": -0.301, "optB86b-vdW": -0.269, "LDA": -0.408, "HSE06-D3(BJ)": -0.121}, "rise_of_the_mean_potential_at_the_atoms_from_each_layer_to_the_next_mV": {"r²SCAN+rVV10": [-4.0, 0.3, -17.2], "rev-vdW-DF2": [-7.8, 0.2, -26.2], "rev-vdW-DF2 with spin–orbit coupling": [-7.8, 0.2, -26.2], "optB86b-vdW": [-7.5, 0.0, -22.7], "LDA": [-17.4, 0.7, -30.1], "HSE06": [0.4, 0.0, -14.2]}, "electrons_moved_up_across_each_gap_1e12_per_cm2": {"r²SCAN+rVV10": [0.49, -0.01, 0.55]}, "gap_eV": {"r²SCAN+rVV10": 2.071, "rev-vdW-DF2": 1.742, "rev-vdW-DF2 with spin–orbit coupling": 1.74, "optB86b-vdW": 1.798, "LDA": 1.607, "HSE06": 2.543}, "valence_and_conduction_edges_against_the_vacuum_above_eV": {"r²SCAN+rVV10": [-5.981, -3.91], "rev-vdW-DF2": [-5.932, -4.19], "rev-vdW-DF2 with spin–orbit coupling": [-5.929, -4.189], "optB86b-vdW": [-5.916, -4.118], "LDA": [-5.839, -4.232], "HSE06": [-6.282, -3.739]}, "their_places": {"r²SCAN+rVV10": ["0.07 of the way from Γ to K, with 13%, 36%, 37% and 14% on the layers from the bottom", "M, with 10%, 42%, 39% and 9% on the layers from the bottom"], "rev-vdW-DF2 with spin–orbit coupling": ["0.07 of the way from Γ to K, with 13%, 35%, 37% and 15% on the layers from the bottom", "Γ, with 22%, 32%, 29% and 17% on the layers from the bottom"], "HSE06": ["0.04 of the way from Γ to M, with 13%, 36%, 37% and 14% on the layers from the bottom", "M, with 10%, 42%, 40% and 8% on the layers from the bottom"]}, "r²SCAN+rVV10_structure": {"cell_A": [[3.0972, -1.7882, 0.0], [3.0972, 1.7882, 0.0], [0.0, 0.0, 42.0]], "fractional_positions": {"S": "0.0000 0.0000 0.1676; 0.0000 0.0000 0.2768; 0.3333 0.3333 0.3526; 0.3333 0.3333 0.4619; 0.6667 0.6667 0.5381; 0.6667 0.6667 0.6474; 0.3333 0.3333 0.7232; 0.3333 0.3333 0.8325", "Ga": "0.3333 0.3333 0.1932; 0.3333 0.3333 0.2512; 0.6667 0.6667 0.3782; 0.6667 0.6667 0.4363; 0.3333 0.3333 0.5637; 0.3333 0.3333 0.6217; 0.0000 0.0000 0.7488; 0.0000 0.0000 0.8068"}}, "run_times": ["r²SCAN+rVV10 relaxation in VASP, 2 runs (4 atoms): 421 to 464 s each on 8 vCPUs (AMD EPYC).", "r²SCAN+rVV10 relaxation in VASP (16 atoms): 1,195 s on 32 vCPUs (AMD EPYC).", "r²SCAN+rVV10 relaxation in VASP (4 atoms): 190 s on 16 vCPUs (Intel Xeon).", "r²SCAN+rVV10 single point and bands in VASP (16 atoms): 1,248 s on 32 vCPUs (Intel Xeon).", "rev-vdW-DF2 relaxation in VASP, 2 runs (4 atoms): 139 to 238 s each on 8 vCPUs (Intel Xeon).", "rev-vdW-DF2 relaxation in VASP (16 atoms): 918 s on 16 vCPUs (Intel Xeon).", "rev-vdW-DF2 single point and bands in VASP (16 atoms): 343 s on 32 vCPUs (AMD EPYC).", "rev-vdW-DF2 single point and bands with spin–orbit coupling in VASP (16 atoms): 2,104 s on 32 vCPUs (Intel Xeon).", "optB86b-vdW relaxation in VASP, 2 runs (4 atoms): 146 to 241 s each on 8 vCPUs (AMD EPYC, Intel Xeon).", "optB86b-vdW relaxation in VASP (16 atoms): 1,949 s on 16 vCPUs (AMD EPYC).", "optB86b-vdW single point and bands in VASP (16 atoms): 393 s on 32 vCPUs (AMD EPYC).", "LDA relaxation in VASP, 2 runs (4 atoms): 76 to 93 s each on 8 vCPUs (Intel Xeon).", "LDA relaxation in VASP (16 atoms): 690 s on 16 vCPUs (AMD EPYC).", "LDA single point and bands in VASP (16 atoms): 410 s on 32 vCPUs (AMD EPYC).", "r²SCAN+rVV10 single points with spin in VASP (16 atoms): 1,696 s on 32 vCPUs (AMD EPYC).", "r²SCAN+rVV10 single points of the layers, together and alone, in VASP (16 atoms): 708 s on 32 vCPUs (Intel Xeon).", "HSE06-D3(BJ) single point in VASP (16 atoms): 2,722 s on 32 vCPUs (Intel Xeon)."]}